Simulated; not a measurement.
{"formula": "YCuO2", "space_group": "R-3m", "property": "Bader charges", "method": {"name": "r²SCAN, with Bader's analysis of the density", "program": "our DFT code", "known_error": "In our tests on over 100 crystals, our DFT code's and VASP's mean charges of an element differed by 0.01 e in the median, and by about 0.3 e at most, in perchlorates, where our DFT code's match a calculation with all the electrons."}, "notes": ["A Bader charge is not an oxidation state: in a salt it's usually smaller, and in an alloy it also counts how the atoms share the space.", "Our own script averages the atoms' charges, and gives any maximum of the density on a bond between two like atoms of a non-metal or metalloid to those atoms.", "The remaining notes are on the crystal's structure and ground state.", "r²SCAN binds monovalent Cu in oxides too weakly against divalent Cu and the metal, by about 0.1 eV for each Cu atom in our test against measurement. So it makes Cu₂O unstable against CuO and Cu, though the real one is stable.", "r²SCAN puts Cu's and Ag's filled d levels too high, so such a compound's gap is typically 0.8 to 1.5 eV too narrow, and can close."], "values": {"mean_charges_e": {"Y": 2.23, "Cu": 0.54, "O": -1.39}, "mean_basin_volumes_Å3": {"Y": 12.7, "Cu": 19.3, "O": 14.6}}, "structure": {"cell": {"a": 3.533, "c": 17.001}, "sites": [["Y", "3a", 0, 0, 0], ["Cu", "3b", 0, 0, 0.5], ["O", "6c", 0, 0, 0.3936]], "relaxed_in": "r²SCAN", "starting_structure": "a calculated one from the Materials Project"}, "ground_state": {"method": "r²SCAN", "program": "our DFT code", "energy_above_hull_meV_per_atom": 21, "magnetic_order": "none"}, "run_times": {"this_property": ["Our DFT code, r²SCAN single point with Bader charges (4 atoms, 784 k-points): 9 s on 4 vCPUs (Intel Xeon)."]}}